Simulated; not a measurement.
{"formula": "Sc5Co2Te", "space_group": "I4/mcm", "property": "electric field gradients and quadrupole couplings", "method": {"name": "r²SCAN", "program": "dft", "known_error": "In our tests on 74 crystals, none a known magnet or with a U, 83 quadrupole couplings lay typically 10% from the measured ones, but small ones can be far off, and in four salts with nearly degenerate d orbitals Fe's Mössbauer splittings were mostly 1.6 to 3 times too large."}, "notes": ["The gradients are for atoms at rest. Vzz is the tensor's principal value of largest size. A coupling is the size of eQVzz/h, for the isotope's tabulated quadrupole moment Q (Stone, IAEA, INDC(NDS)-0833, 2021). A site's number counts its element's sites in the structure's order.", "Spin–orbit coupling is left out, which can move the gradients at and beside Te. In our tests it moved some heavy elements' by next to nothing, and Bi's in Bi₂Se₃ by over half.", "The gradients are those of the magnetic state, whose order, uneven filling of the orbitals or slight distortion can give a site a gradient or an asymmetry that the structure's symmetry forbids. Where it makes a site's atoms differ, the largest is given. An NQR line leaves out the hyperfine field of that order, which would split it.", "The remaining notes are on the crystal's structure and ground state.", "r²SCAN can give a metal moments that are too large, or that the real one lacks, and can choose the wrong order."], "caution": "Some of these results are doubtful; see the notes after them.", "structure": {"cell": {"a": 6.878, "c": 13.478}, "sites": [["Sc", "4c", 0, 0, 0], ["Sc", "16l", 0.157, 0.657, 0.1318], ["Co", "8h", 0.3614, 0.8614, 0], ["Te", "4a", 0, 0, 0.25]], "relaxed_in": "r²SCAN", "starting_structure": "a calculated one from the Alexandria database"}, "values": {"sites": {"Sc1": {"Vzz_1e21_V_per_m2": 6.0, "asymmetry": 0.0, "Vzz_axis": "along c", "isotope": "45Sc", "quadrupole_coupling_size_MHz": 31.9, "highest_NQR_line_MHz": 6.84}, "Sc2": {"Vzz_1e21_V_per_m2": 1.62, "asymmetry": 0.61, "Vzz_axis": "at right angles to c", "isotope": "45Sc", "quadrupole_coupling_size_MHz": 8.6, "highest_NQR_line_MHz": 1.77}, "Co": {"Vzz_1e21_V_per_m2": -3.91, "asymmetry": 0.79, "isotope": "59Co", "quadrupole_coupling_size_MHz": 39.7, "highest_NQR_line_MHz": 7.94}, "Te": {"Vzz_1e21_V_per_m2": 7.73, "asymmetry": 0.0}}}, "ground_state": {"method": "r²SCAN", "program": "dft", "energy_above_hull_meV_per_atom": 52, "magnetic_order": "ferromagnetic", "kind_of_order_is_decided_in_this_method": false}, "notes_on_the_results": {"notes": ["At Co and Te, a coarser mesh of k-points may change the gradient by up to a quarter, or by 0.04 × 10²¹ V/m² where it is small.", "The remaining notes are on the crystal's structure and ground state.", "The magnetic order is undecided, since the lowest states are too close to rank with confidence."]}, "run_times": {"this_property": ["r²SCAN single point with electric field gradients, 2 runs (16 atoms, spin-polarised): 37 s (288 k-points) and 2.5 min (600 k-points) on 16 vCPUs."]}}